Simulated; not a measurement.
{"formula": "Ca2SeS", "space_group": "R-3m", "property": "elastic stiffness", "method": {"name": "r²SCAN, from the stresses under strains of about 1% with the atoms relaxed, at 0 K", "program": "dft", "known_error": "In our tests of r²SCAN on semiconductors and insulators without moments, the bulk modulus was typically 6% from the measured one (167 crystals), and the shear modulus 4%, mostly too high (57)."}, "notes": ["The constants are the independent ones, in Voigt's notation, with x along a and y in the plane of a and b.", "The first three moduli are a polycrystal's, as Hill's means of Reuss's and Voigt's bounds, and they give the sound speeds and the Debye temperature. The hydrostatic bulk modulus is a single crystal's, in the limit of zero pressure. The minimum conductivity is Cahill's estimate of what vibrations alone would carry in the same solid fully disordered, at high temperature, and isn't the crystal's.", "An elastically stable crystal can still have unstable vibrations.", "The remaining notes are on the crystal's structure and ground state.", "The gap in r²SCAN is typically 20 to 30% too narrow, by our tests."], "values": {"bulk_modulus_GPa": 56.4, "shear_modulus_GPa": 39.4, "young_modulus_GPa": 95.9, "poisson_ratio": 0.22, "elastically_stable": true, "elastic_constants_GPa": {"C11": 106, "C12": 28.3, "C13": 34.6, "C33": 100, "C44": 45.6, "C14": 8.8}, "density_g_per_cm3": 3.23, "hydrostatic_bulk_modulus_GPa": 56.4, "bulk_modulus_bounds_GPa": [56.4, 56.4], "shear_modulus_bounds_GPa": [38.5, 40.4], "universal_anisotropy_index": 0.25, "bulk_over_shear_modulus": 1.43, "young_moduli_along_x_y_z_GPa": [89.1, 89.1, 82.3], "linear_compressibilities_along_x_y_z_per_TPa": [5.91, 5.91, 5.9], "longitudinal_sound_speed_km_per_s": 5.81, "transverse_sound_speed_km_per_s": 3.49, "mean_sound_speed_km_per_s": 3.86, "debye_temperature_K": 396, "minimum_lattice_thermal_conductivity_W_per_m_K": 0.84}, "structure": {"cell": {"a": 4.11, "c": 20.158}, "sites": [["Ca", "6c", 0, 0, 0.2471], ["Se", "3a", 0, 0, 0], ["S", "3b", 0, 0, 0.5]], "relaxed_in": "r²SCAN", "starting_structure": "a calculated one from the Alexandria database"}, "ground_state": {"method": "r²SCAN", "program": "dft", "energy_above_hull_meV_per_atom": 7, "magnetic_order": "none"}, "run_times": {"this_property": ["r²SCAN relaxation in a fixed cell for the elastic constants, 4 runs (4 atoms, 196 k-points): from 11 s (2 steps) to 14 s (3 steps) on 4 vCPUs (AMD EPYC), summing to 48 s."]}}